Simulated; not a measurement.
{"property": "core-level binding energies and their shifts (XPS)", "surface": "amorphous SiO₂ with 4.1 Si–CH₃ per nm²", "species": "C4F6 (hexafluorobutadiene), after a reaction on the surface. It is split into C5H3F5 (with CH3 from the slab, with no bond to the surface) and F (bonded to the surface's Si). Within the adsorbate 1 C–F bond opened and 1 C–C bond formed. Within the slab 1 Si–O and 1 Si–C bonds opened and 1 Si–O bond formed.", "structure_from": "r²SCAN+rVV10 in our DFT code relaxed it, after a search with a learned potential. That search was for the whole adsorbate and met this product on the way, so other products may lie lower, and the barrier to it wasn't calculated. In that functional it lies at -3.21 eV from the clean slab and the free adsorbate.", "series": ["Core levels of the products of the adsorption of the fluorocarbons on amorphous SiO₂ with 4.1 Si–CH₃ per nm², changing the carbon frame", "Core levels of the products of the adsorption of C4F6 on the metals, nitrides and oxides that meet in selective deposition, changing the surface", "Core levels of the products of the adsorption of C4F6 on amorphous SiO₂, changing how the surface is ended"], "slab": "The slab was cut from a glass that the learned potential PET-MAD-S 1.6 quenched from the melt, and that r²SCAN+rVV10 relaxed to zero stress. Its lower part is held, and the cut bonds there are capped with H or OH. That potential chose which silanols to condense, and annealed the top, and r²SCAN+rVV10 then chose among several forms. CH₃ took the place of every silanol's OH, and one Si bears two. Here its cell has 54 O, 29 Si, 24 H, 10 C and 6 F in all, on 1.45 nm², which makes 0.69 of the added species per nm². This is one patch of 1.5 nm² of one glass, whose sites differ from each other and from other patches'. It has strained small rings, and hollows about 5 Å deep. Its CH₃ are crowded, so taking one off can also release strain.", "definition": "A binding energy is the energy that takes one electron out of that atom's core shell, with the other electrons relaxed and the nuclei held, as in the main line of an X-ray photoelectron spectrum (XPS). It counts from the clean face's vacuum level, with the substrate's own lines held where they are on the clean face, as spectra are aligned in practice. A measured spectrum counts from the sample's Fermi level, and so lies several eV lower, so it's the distances between the lines here, the substrate's included, that compare with one. A shift is this line less the other, so that a positive one is a higher binding energy. Its initial-state part is the change in the depth of the shell's Kohn–Sham level without a hole, and its final-state part is the rest, which is negative where the hole is better screened. Satellites, multiplets and vibrations are left out.", "method": "Plane-wave PAW DFT in VASP 6.6.1, in r²SCAN, HSE06 and PBEsol, all on that one structure, with a cutoff of 450 eV, real-space projectors, Gaussian smearing of 0.05 eV, the Γ point, and the Coulomb kernel cut off across the vacuum. The PAW files are O, Si_GW, H, C and F. Each energy is the difference of two self-consistent total energies, with and without the hole (ΔSCF). The hole is spherical and has no spin, and the rest of the core is frozen. The runs have no spin. The electron leaves the slab. Our own classical correction turns the thin slab, with a hole in every cell, into a thick solid with one hole. It treats the hole as a charge in a layered dielectric (after Komsa and Pasquarello, Phys. Rev. Lett. 110, 095505, 2013), whose permittivity is the slab's own answer to a field in r²SCAN. With a hole the bands' fillings are held, with few or no empty bands, so VASP's warnings of too few bands and of their order are expected. The energy is minimised until a step gains under 3 meV, or for at most 16 steps (twice, if those still gain over 30), in PBEsol from the ground state's orbitals, and then in each other functional from the last one's. That aims at the state which grows out of the ground state, though where the hole pulls an empty level down, electrons can drift into it. Charges are Bader's, from critic2, and count the hole's own. They're only a rough guide to a shift, since a hole makes its atom's basin swell, and the border between two atoms of one element moves easily. So a species' gain of Bader electrons overstates what the hole draws from the slab, most of all where its atom is bonded to the surface. A bond here is a distance within about 0.4 Å of the sum of two covalent radii.", "scale": "The calculation gives only differences, so each functional is made to match one measured line of each element, which no shift depends on: F 1s at 694.31 eV in HF gas (as given by Beach, 1985); C 1s at 290.84 eV in CH4 gas (as given by Wang and Chong, 2025); Si 2p3/2 at 107.1 eV in SiH4 gas (our estimate from the 107.3 eV that Ozaki et al., 2016 give for Si 2p, which we take for the doublet's centre); O 1s at 539.9 eV in H2O gas (as given by Ozaki et al., 2016).", "known_errors": "Our lab check was on OH, water and small molecules on oxides, half of them on TiO₂. r²SCAN missed 14 measured shifts between two lines of one element in one sample by 0.30 eV on average, or 11% of their mean size (HSE06 by 0.31 eV and PBEsol by 0.29 eV), and by 1.1 at most, and had the right sign in 14 of the 14 of 0.2 eV or more. It missed 4 distances between lines of unlike elements by 0.34 eV on average, or 0.16% (HSE06 by 0.26 eV and PBEsol by 0.53 eV), and by 0.5 at most. That met our own marks. It had no case like this one, with such a species on this sort of substrate, so these values' errors may be larger. On the molecules by which we chose the PAW files, r²SCAN's shifts differed on average from those of all-electron PySCF, whose whole core relaxes, by 0.03 eV for F (3%; 8 molecules; 0.01 eV in the final-state part alone), 0.05 eV for C (1%; 10 molecules; 0.03 eV in the final-state part alone), 0.18 eV for Si (7%; 6 molecules; 0.11 eV in the final-state part alone) and 0.03 eV for O (2%; 8 molecules; 0.05 eV in the final-state part alone). In tests on a few insulators and semiconductors, a line moved by 0.03 eV on average and 0.16 at most with the holes twice as far apart, at the same coverage (21 holes, in PBEsol); by 0.03 eV on average and 0.10 at most with a thicker slab (9 holes, in PBEsol); by 0.01 eV on average and 0.08 at most with a finer k-mesh (15 holes, in PBEsol); by 0.03 eV on average and 0.13 at most with a cutoff of 600 eV and exact projectors (9 holes, in r²SCAN). Between our thin slabs of one compound, the distance of the substrate's own lines from each other varies by up to about 0.4 eV (0.7 in SrTiO₃). No shift of a surface species from a free molecule was checked against measurements, and such a one also has the error of the face's vacuum level. The lines are for this coverage, and include the field of the species in the other cells. In three PBEsol tests outside metals, a quarter of the coverage moved a line by 0.14 to 0.37 eV, or 14 to 27% of the species' change to the vacuum level. A line also depends on its structure: bonds 0.02 Å shorter moved one molecule's Hf 4f by 0.22 eV.", "substrate": {"about": "Its own lines are of a hole on one atom near the clean slab's middle, which is only 5 Å under its outermost atoms, moved by their initial-state shifts to the mean of that element's atoms there.", "binding_energy_eV": {"Si 2p3/2": {"r²SCAN": 108.09, "HSE06": 108.1, "PBEsol": 107.83}, "O 1s": {"r²SCAN": 537.34, "HSE06": 537.28, "PBEsol": 537.31}}, "standard_deviation_of_those_atoms'_levels_in_r²SCAN_eV": {"Si": 0.22, "O": 0.18}, "electronic_permittivity_in_the_slab's_middle_in_r²SCAN": 2.3, "change_of_the_vacuum_level_from_the_clean_face's_in_r²SCAN_eV": 0.13}, "lines": [{"line": "F 1s", "atom": "F1", "which_is": "F, bonded to Si of the surface", "atoms_like_it_with_itself": 1, "bond_lengths_ang": {"surface Si": [1.57]}, "height_over_the_clean_face's_outermost_heavy_atom_ang": 0.1, "binding_energy_eV": {"r²SCAN": 692.35, "HSE06": 692.31, "PBEsol": 692.27}, "shifts": [{"from": "free C4F6's F bonded to C (the mean of 4 such atoms, at 694.78 eV in r²SCAN)", "eV": {"r²SCAN": -2.43, "HSE06": -2.52, "PBEsol": -2.49}, "initial-state_part_in_r²SCAN_eV": -1.97, "final-state_part_in_r²SCAN_eV": -0.46}], "in_r²SCAN": {"bader_charge_without_and_with_the_hole_e": [-0.84, 0.0], "species'_gain_of_bader_electrons_with_the_hole": 0.12, "correction_for_the_hole's_images_already_included_eV": 2.34}}, {"line": "C 1s", "atom": "C2", "which_is": "C in C4F5, bonded to 2 F and C, and to C of the surface", "atoms_like_it_with_itself": 1, "bond_lengths_ang": {"F": [1.37, 1.38], "C": [1.49], "surface C": [1.5]}, "height_over_the_clean_face's_outermost_heavy_atom_ang": 1.8, "binding_energy_eV": {"r²SCAN": 295.7, "HSE06": 295.92, "PBEsol": 295.56}, "shifts": [{"from": "free C4F6's C bonded to 2 F and C", "eV": {"r²SCAN": -0.39, "HSE06": -0.34, "PBEsol": -0.4}, "initial-state_part_in_r²SCAN_eV": -0.2, "final-state_part_in_r²SCAN_eV": -0.19}], "in_r²SCAN": {"bader_charge_without_and_with_the_hole_e": [1.19, 0.18], "species'_gain_of_bader_electrons_with_the_hole": 0.54, "correction_for_the_hole's_images_already_included_eV": 2.55}}, {"line": "F 1s", "atom": "F3", "which_is": "F in C4F5, bonded to C", "atoms_like_it_with_itself": 4, "bond_lengths_ang": {"C": [1.36]}, "height_over_the_clean_face's_outermost_heavy_atom_ang": -1.5, "binding_energy_eV": {"r²SCAN": 692.2, "HSE06": 692.19, "PBEsol": 692.14}, "shifts": [{"from": "free C4F6's F bonded to C (the mean of 4 such atoms, at 694.78 eV in r²SCAN)", "eV": {"r²SCAN": -2.58, "HSE06": -2.64, "PBEsol": -2.62}, "initial-state_part_in_r²SCAN_eV": -1.63, "final-state_part_in_r²SCAN_eV": -0.95}], "in_r²SCAN": {"bader_charge_without_and_with_the_hole_e": [-0.67, 0.05], "species'_gain_of_bader_electrons_with_the_hole": 0.12, "range_of_the_like_atoms'_initial-state_shifts_from_this_one_eV": [-0.02, 0.1], "correction_for_the_hole's_images_already_included_eV": 2.32}}, {"line": "F 1s", "atom": "F4", "which_is": "F in C4F5, bonded to C", "atoms_like_it_with_itself": 1, "bond_lengths_ang": {"C": [1.3]}, "height_over_the_clean_face's_outermost_heavy_atom_ang": -0.5, "binding_energy_eV": {"r²SCAN": 693.6, "HSE06": 693.65, "PBEsol": 693.55}, "shifts": [{"from": "free C4F6's F bonded to C (the mean of 2 such atoms, at 693.71 eV in r²SCAN)", "eV": {"r²SCAN": -0.11, "HSE06": -0.11, "PBEsol": -0.15}, "initial-state_part_in_r²SCAN_eV": 0.78, "final-state_part_in_r²SCAN_eV": -0.89}], "in_r²SCAN": {"bader_charge_without_and_with_the_hole_e": [-0.65, 0.06], "species'_gain_of_bader_electrons_with_the_hole": 0.14, "correction_for_the_hole's_images_already_included_eV": 2.38}}, {"line": "C 1s", "atom": "C5", "which_is": "C in C4F5, bonded to 2 F and 2 C", "atoms_like_it_with_itself": 1, "bond_lengths_ang": {"F": [1.36, 1.36], "C": [1.43, 1.48]}, "height_over_the_clean_face's_outermost_heavy_atom_ang": -0.4, "binding_energy_eV": {"r²SCAN": 295.53, "HSE06": 295.71, "PBEsol": 295.34}, "shifts": [{"from": "free C4F6's C bonded to 2 F and C", "eV": {"r²SCAN": -0.56, "HSE06": -0.55, "PBEsol": -0.62}, "initial-state_part_in_r²SCAN_eV": -0.21, "final-state_part_in_r²SCAN_eV": -0.35}], "in_r²SCAN": {"bader_charge_without_and_with_the_hole_e": [1.28, 0.23], "species'_gain_of_bader_electrons_with_the_hole": 0.17, "correction_for_the_hole's_images_already_included_eV": 2.39}}, {"line": "C 1s", "atom": "C6", "which_is": "C in C4F5, bonded to F and 2 C", "atoms_like_it_with_itself": 1, "bond_lengths_ang": {"F": [1.3], "C": [1.31, 1.43]}, "height_over_the_clean_face's_outermost_heavy_atom_ang": -0.2, "binding_energy_eV": {"r²SCAN": 293.7, "HSE06": 293.85, "PBEsol": 293.58}, "shifts": [{"from": "free C4F6's C bonded to 2 C and F", "eV": {"r²SCAN": -0.47, "HSE06": -0.48, "PBEsol": -0.52}, "initial-state_part_in_r²SCAN_eV": 0.38, "final-state_part_in_r²SCAN_eV": -0.85}], "in_r²SCAN": {"bader_charge_without_and_with_the_hole_e": [0.58, -0.41], "species'_gain_of_bader_electrons_with_the_hole": 0.18, "correction_for_the_hole's_images_already_included_eV": 2.42}}, {"line": "C 1s", "atom": "C7", "which_is": "C in C4F5, bonded to 3 C", "atoms_like_it_with_itself": 1, "bond_lengths_ang": {"C": [1.31, 1.48, 1.49]}, "height_over_the_clean_face's_outermost_heavy_atom_ang": 0.7, "binding_energy_eV": {"r²SCAN": 291.45, "HSE06": 291.59, "PBEsol": 291.46}, "shifts": [{"from": "free C4F6's C bonded to 2 C and F", "eV": {"r²SCAN": -2.71, "HSE06": -2.74, "PBEsol": -2.64}, "initial-state_part_in_r²SCAN_eV": -1.74, "final-state_part_in_r²SCAN_eV": -0.97}], "in_r²SCAN": {"bader_charge_without_and_with_the_hole_e": [0.03, -1.1], "species'_gain_of_bader_electrons_with_the_hole": 0.2, "correction_for_the_hole's_images_already_included_eV": 2.42}}, {"line": "Si 2p3/2", "atom": "Si8", "which_is": "surface Si bonded to 3 O, and to F of the species", "atoms_like_it_with_itself": 1, "bond_lengths_ang": {"O": [1.61, 1.62, 1.63], "species F": [1.57]}, "height_over_the_clean_face's_outermost_heavy_atom_ang": -1.2, "binding_energy_eV": {"r²SCAN": 108.71, "HSE06": 108.76, "PBEsol": 108.44}, "shifts": [{"from": "the substrate's own line", "eV": {"r²SCAN": 0.62, "HSE06": 0.65, "PBEsol": 0.61}, "initial-state_part_in_r²SCAN_eV": 0.3, "final-state_part_in_r²SCAN_eV": 0.32}], "in_r²SCAN": {"bader_charge_without_and_with_the_hole_e": [3.23, 3.5], "correction_for_the_hole's_images_already_included_eV": 2.25}}, {"line": "C 1s", "atom": "C9", "which_is": "surface C bonded to 3 H, and to C of the species", "atoms_like_it_with_itself": 1, "bond_lengths_ang": {"H": [1.09, 1.09, 1.09], "species C": [1.5]}, "height_over_the_clean_face's_outermost_heavy_atom_ang": 2.2, "binding_energy_eV": {"r²SCAN": 290.82, "HSE06": 290.87, "PBEsol": 290.75}, "in_r²SCAN": {"bader_charge_without_and_with_the_hole_e": [0.1, -1.09], "correction_for_the_hole's_images_already_included_eV": 2.61}}, {"line": "O 1s", "atom": "O10", "which_is": "surface O bonded to 2 Si", "atoms_like_it_with_itself": 1, "bond_lengths_ang": {"Si": [1.61, 1.62]}, "height_over_the_clean_face's_outermost_heavy_atom_ang": -2.8, "binding_energy_eV": {"r²SCAN": 537.44, "HSE06": 537.39, "PBEsol": 537.42}, "shifts": [{"from": "the substrate's own line", "eV": {"r²SCAN": 0.11, "HSE06": 0.11, "PBEsol": 0.11}, "initial-state_part_in_r²SCAN_eV": -0.03, "final-state_part_in_r²SCAN_eV": 0.14}], "in_r²SCAN": {"bader_charge_without_and_with_the_hole_e": [-1.63, -0.9], "correction_for_the_hole's_images_already_included_eV": 2.17}}, {"line": "Si 2p3/2", "atom": "Si11", "which_is": "surface Si bonded to 4 O", "atoms_like_it_with_itself": 1, "bond_lengths_ang": {"O": [1.6, 1.61, 1.64, 1.64]}, "height_over_the_clean_face's_outermost_heavy_atom_ang": -2.2, "binding_energy_eV": {"r²SCAN": 108.2, "HSE06": 108.23, "PBEsol": 107.95}, "shifts": [{"from": "the substrate's own line", "eV": {"r²SCAN": 0.11, "HSE06": 0.13, "PBEsol": 0.12}, "initial-state_part_in_r²SCAN_eV": 0.0, "final-state_part_in_r²SCAN_eV": 0.11}], "in_r²SCAN": {"bader_charge_without_and_with_the_hole_e": [3.22, 3.48], "correction_for_the_hole's_images_already_included_eV": 2.2}}], "agreement_of_the_functionals": {"shifts_whose_sign_they_agree_on": 10, "shifts_whose_sign_they_disagree_on": 0, "their_mean_span": "0.05 eV, or 5% of the shifts' mean size"}, "clean_face's_top_atoms'_binding_energies_in_r²SCAN_eV": ["C bonded to 3 H and Si, 0.7 Å deep: 289.31", "Si bonded to 3 O and C, 1.6 Å deep: 107.43", "O bonded to 2 Si, 1.6 Å deep: 537.11", "Si bonded to 2 O and 2 C, 1.8 Å deep: 106.66", "Si bonded to 4 O, 2.1 Å deep: 108.08"], "structure": {"about": "In Å, with z along the outward normal. The atoms with lines are numbered, and the rest of the species and the slab's nearest atoms follow.", "cell_ang": [[12.048, 0.0, 0.0], [-0.184, 12.041, 0.0], [0.0, 0.0, 24.0]], "atoms": ["F1 0.00 0.00 0.00", "C2 -1.72 -3.05 1.77", "F3 -1.60 -4.45 -1.55", "F4 1.18 -2.57 -0.53", "C5 -0.72 -4.38 -0.51", "C6 0.11 -3.24 -0.24", "C7 -0.90 -3.40 0.58", "Si8 -0.81 0.27 -1.32", "C9 -1.70 -1.60 2.17", "O10 -3.24 1.67 -2.89", "Si11 -3.45 0.20 -2.26", "F -0.32 -5.66 -0.28", "F -1.29 -3.83 2.82", "F -3.01 -3.44 1.52", "H -2.12 -1.00 1.37", "H -0.68 -1.28 2.35", "H -2.29 -1.49 3.08", "O -4.96 -0.09 -1.83", "O -0.47 1.75 -1.86", "Si -3.58 3.07 -3.62", "O -2.40 0.18 -0.99", "O -0.47 -0.92 -2.37", "O -2.93 -1.01 -3.24", "O -4.15 2.62 -5.07", "H -2.71 5.18 -0.67", "H 3.24 -4.08 -0.17", "O -4.62 3.88 -2.68", "H -4.58 -2.86 -0.49", "H -3.78 6.43 -0.01", "O -2.34 4.03 -3.96", "O -1.15 -3.00 -3.93", "H -8.15 -1.86 -0.90", "Si -1.41 -1.43 -3.62", "H -4.08 -2.95 -2.18", "Si -5.96 -1.41 -1.90", "Si 0.65 2.61 -2.65", "O -1.11 6.33 -4.28", "C -3.75 5.43 -0.46"]}, "run_times": ["the ground state of a slab in VASP, in PBEsol and then r²SCAN and then HSE06, with its answer to a field (123 atoms): 1,095 s on 16 vCPUs (AMD EPYC).", "a core hole of a slab in VASP, in PBEsol and then r²SCAN and then HSE06, 11 runs (123 atoms): 501 to 1,509 s each on 16 vCPUs (AMD EPYC, Intel Xeon)."]}